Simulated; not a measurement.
{"formula": "Sr3BiO6", "space_group": "R-3", "property": "a calculation that gave no result", "of": {"calculation": "the phonons' Boltzmann equation", "settings": {"functional": "r2SCAN", "temperature": 300, "grain": 100}}, "method": {"name": "the phonons' Boltzmann equation, for the crystal as relaxed in r²SCAN", "program": "dft"}, "notes": ["The remaining notes are on the crystal's structure and ground state.", "Without a U, r²SCAN can turn an insulating oxide or halide with moments into a metal.", "r²SCAN can give a metal moments that are too large, or that the real one lacks, and can choose the wrong order."], "structure": {"cell": {"a": 10.123, "c": 11.816}, "sites": [["Sr", "18f", 0.0376, 0.2681, 0.2083], ["Bi", "3a", 0, 0, 0], ["Bi", "3b", 0, 0, 0.5], ["O", "18f", 0.0258, 0.1767, 0.8915], ["O", "18f", 0.0284, 0.191, 0.4066]], "relaxed_in": "r²SCAN", "starting_structure": "a calculated one from the Alexandria database"}, "ground_state": {"method": "r²SCAN", "program": "dft", "energy_above_hull_meV_per_atom": 91, "magnetic_order": "ferromagnetic"}, "notes_on_the_results": {"notes": ["The conductivity isn't settled, since in 2 of the first 2 pairs of displaced supercells the electrons settled with other magnetic moments than the crystal's at rest. The supercells have other k-points and another smearing than the ground state, which can change a metal's moments too."]}, "run_times": {"this_calculation": ["Drawing of randomly displaced supercells: 2 s on 4 vCPUs (Intel Xeon).", "r²SCAN single point, 4 runs (spin-polarised): from 99 s to 2.9 min (both of those: 60 atoms, 3×3×3 k-mesh) on 16 vCPUs (AMD EPYC), summing to 9.5 min.", "Together these used 2.5 vCPU-hours."]}}